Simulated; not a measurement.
{"series": "Ions by the loss of CF3 from Si(CF3)X3, in the gas", "what_changes": "the ligand X", "about": "These values are gathered from the members' own records, and the series may have further members that aren't given here. A pair of members is compared in the methods that have both. The methods disagree on it if two put it in opposite orders, each by more than any stated margin, and it's otherwise too close to tell if one is within that margin. Signs are counted likewise. A percentage is null where the mean size is within the margin. Agreement between methods doesn't show that they're right.", "quantities": [{"quantity": "the threshold at 0 K of dissociative attachment, with the electron on what is lost, in eV", "methods_and_checks": ["A threshold is the least energy that an electron has to bring for the parts at rest, with no barrier or resonance calculated, and a negative one means that the step gives out energy. Single points in PySCF, in a triple-zeta basis with diffuse functions (quadruple zeta for CCSD(T)), on ωB97X-D3(BJ) structures, with a shared spin–orbit shift and, unless the value is vertical, zero-point energy. A member may never have been made. Each ion has the lowest form that any start reached. Other isomers weren't searched for, and may lie lower. Thresholds of attachment aren't checked against measurements."], "members": [{"member": "e⁻ + SiH3(CF3) → SiH3 + CF3⁻ (X = H)", "ωB97M-V": 1.89, "PBE0-D3(BJ)": 1.91, "r²SCAN-D4": 1.8, "B2GP-PLYP-D3(BJ)": 1.9, "CCSD(T)": 1.88}, {"member": "e⁻ + SiMe3(CF3) → SiMe3 + CF3⁻ (X = Me)", "ωB97M-V": 2.32, "PBE0-D3(BJ)": 2.27, "r²SCAN-D4": 2.19, "B2GP-PLYP-D3(BJ)": 2.28, "CCSD(T)": 2.29}, {"member": "e⁻ + Si(CF3)Cl3 → SiCl3 + CF3⁻ (X = Cl)", "ωB97M-V": 1.88, "PBE0-D3(BJ)": 1.87, "r²SCAN-D4": 1.78, "B2GP-PLYP-D3(BJ)": 1.87, "CCSD(T)": 1.91}], "agreement": {"margin": 0.05, "all methods": {"on_each_member's_sign": {"agree": 3, "disagree": 0}, "on_each_pair's_order": {"agree": 2, "disagree": 0, "too_close_to_tell": 1}}, "PBE0-D3(BJ) against ωB97M-V": {"on_each_member's_sign": {"agree": 3, "disagree": 0}, "on_each_pair's_order": {"agree": 2, "disagree": 0, "too_close_to_tell": 1}, "mean_difference": -0.0133, "mean_absolute_difference_as_percent_of_the_mean_size": 1.3, "mean_absolute_difference_in_changes_between_members_as_percent_of_their_mean_size": 15.9}, "r²SCAN-D4 against ωB97M-V": {"on_each_member's_sign": {"agree": 3, "disagree": 0}, "on_each_pair's_order": {"agree": 2, "disagree": 0, "too_close_to_tell": 1}, "mean_difference": -0.107, "mean_absolute_difference_as_percent_of_the_mean_size": 5.3, "mean_absolute_difference_in_changes_between_members_as_percent_of_their_mean_size": 9.1}, "B2GP-PLYP-D3(BJ) against ωB97M-V": {"on_each_member's_sign": {"agree": 3, "disagree": 0}, "on_each_pair's_order": {"agree": 2, "disagree": 0, "too_close_to_tell": 1}, "mean_difference": -0.0133, "mean_absolute_difference_as_percent_of_the_mean_size": 1.0, "mean_absolute_difference_in_changes_between_members_as_percent_of_their_mean_size": 11.4}, "CCSD(T) against ωB97M-V": {"on_each_member's_sign": {"agree": 3, "disagree": 0}, "on_each_pair's_order": {"agree": 2, "disagree": 0, "too_close_to_tell": 1}, "mean_difference": -0.00333, "mean_absolute_difference_as_percent_of_the_mean_size": 1.1, "mean_absolute_difference_in_changes_between_members_as_percent_of_their_mean_size": 13.6}}}, {"quantity": "the threshold at 0 K of dissociative ionisation, in eV", "methods_and_checks": ["A threshold is the least energy that an electron has to bring for the parts at rest, with no barrier or resonance calculated, and a negative one means that the step gives out energy. Single points in PySCF, in a triple-zeta basis with diffuse functions (quadruple zeta for CCSD(T)), on ωB97X-D3(BJ) structures, with a shared spin–orbit shift and, unless the value is vertical, zero-point energy. A member may never have been made. Each ion has the lowest form that any start reached. Other isomers weren't searched for, and may lie lower. The check that follows covers only the members that are marked as within it. On 16 measured thresholds of dissociative ionisation (of halomethanes, three hydrides and three carbonyls), ωB97M-V is off by a mean of 0.25 eV (2.1%), which passes the limit of 3% that was set beforehand, as do its trends."], "members": [{"member": "e⁻ + SiH3(CF3) → SiH3⁺ + CF3 + 2 e⁻ (X = H)", "ωB97M-V": 11.7, "PBE0-D3(BJ)": 11.63, "r²SCAN-D4": 11.64, "B2GP-PLYP-D3(BJ)": 11.57, "CCSD(T)": 11.74}, {"member": "e⁻ + SiMe3(CF3) → SiMe3⁺ + CF3 + 2 e⁻ (X = Me)", "ωB97M-V": 10.2, "PBE0-D3(BJ)": 10.0, "r²SCAN-D4": 9.99, "B2GP-PLYP-D3(BJ)": 10.1, "CCSD(T)": 10.31}, {"member": "e⁻ + Si(CF3)Cl3 → SiCl3⁺ + CF3 + 2 e⁻ (X = Cl)", "ωB97M-V": 11.47, "PBE0-D3(BJ)": 11.32, "r²SCAN-D4": 11.26, "B2GP-PLYP-D3(BJ)": 11.35, "CCSD(T)": 11.5}], "agreement": {"margin": 0.05, "all methods": {"on_each_member's_sign": {"agree": 3, "disagree": 0}, "on_each_pair's_order": {"agree": 3, "disagree": 0}}, "PBE0-D3(BJ) against ωB97M-V": {"on_each_member's_sign": {"agree": 3, "disagree": 0}, "on_each_pair's_order": {"agree": 3, "disagree": 0}, "mean_difference": -0.14, "mean_absolute_difference_as_percent_of_the_mean_size": 1.3, "mean_absolute_difference_in_changes_between_members_as_percent_of_their_mean_size": 8.7}, "r²SCAN-D4 against ωB97M-V": {"on_each_member's_sign": {"agree": 3, "disagree": 0}, "on_each_pair's_order": {"agree": 3, "disagree": 0}, "mean_difference": -0.16, "mean_absolute_difference_as_percent_of_the_mean_size": 1.4, "mean_absolute_difference_in_changes_between_members_as_percent_of_their_mean_size": 10.0}, "B2GP-PLYP-D3(BJ) against ωB97M-V": {"on_each_member's_sign": {"agree": 3, "disagree": 0}, "on_each_pair's_order": {"agree": 3, "disagree": 0}, "mean_difference": -0.117, "mean_absolute_difference_as_percent_of_the_mean_size": 1.0, "mean_absolute_difference_in_changes_between_members_as_percent_of_their_mean_size": 2.0}, "CCSD(T) against ωB97M-V": {"on_each_member's_sign": {"agree": 3, "disagree": 0}, "on_each_pair's_order": {"agree": 3, "disagree": 0}, "mean_difference": 0.06, "mean_absolute_difference_as_percent_of_the_mean_size": 0.5, "mean_absolute_difference_in_changes_between_members_as_percent_of_their_mean_size": 5.3}}}, {"quantity": "the threshold at 0 K of dissociative attachment, with the electron on what remains, in eV", "methods_and_checks": ["A threshold is the least energy that an electron has to bring for the parts at rest, with no barrier or resonance calculated, and a negative one means that the step gives out energy. Single points in PySCF, in a triple-zeta basis with diffuse functions (quadruple zeta for CCSD(T)), on ωB97X-D3(BJ) structures, with a shared spin–orbit shift and, unless the value is vertical, zero-point energy. A member may never have been made. Each ion has the lowest form that any start reached. Other isomers weren't searched for, and may lie lower. Thresholds of attachment aren't checked against measurements."], "members": [{"member": "e⁻ + SiH3(CF3) → SiH3⁻ + CF3 (X = H)", "ωB97M-V": 2.27, "PBE0-D3(BJ)": 2.09, "r²SCAN-D4": 2.03, "B2GP-PLYP-D3(BJ)": 2.31, "CCSD(T)": 2.27}, {"member": "e⁻ + SiMe3(CF3) → SiMe3⁻ + CF3 (X = Me)", "ωB97M-V": 3.23, "PBE0-D3(BJ)": 3.05, "r²SCAN-D4": 3.01, "B2GP-PLYP-D3(BJ)": 3.16, "CCSD(T)": 3.14}, {"member": "e⁻ + Si(CF3)Cl3 → SiCl3⁻ + CF3 (X = Cl)", "ωB97M-V": 0.69, "PBE0-D3(BJ)": 0.58, "r²SCAN-D4": 0.6, "B2GP-PLYP-D3(BJ)": 0.67, "CCSD(T)": 0.76}], "agreement": {"margin": 0.05, "all methods": {"on_each_member's_sign": {"agree": 3, "disagree": 0}, "on_each_pair's_order": {"agree": 3, "disagree": 0}}, "PBE0-D3(BJ) against ωB97M-V": {"on_each_member's_sign": {"agree": 3, "disagree": 0}, "on_each_pair's_order": {"agree": 3, "disagree": 0}, "mean_difference": -0.157, "mean_absolute_difference_as_percent_of_the_mean_size": 7.6, "mean_absolute_difference_in_changes_between_members_as_percent_of_their_mean_size": 2.8}, "r²SCAN-D4 against ωB97M-V": {"on_each_member's_sign": {"agree": 3, "disagree": 0}, "on_each_pair's_order": {"agree": 3, "disagree": 0}, "mean_difference": -0.183, "mean_absolute_difference_as_percent_of_the_mean_size": 8.9, "mean_absolute_difference_in_changes_between_members_as_percent_of_their_mean_size": 5.9}, "B2GP-PLYP-D3(BJ) against ωB97M-V": {"on_each_member's_sign": {"agree": 3, "disagree": 0}, "on_each_pair's_order": {"agree": 3, "disagree": 0}, "mean_difference": -0.0167, "mean_absolute_difference_as_percent_of_the_mean_size": 2.1, "mean_absolute_difference_in_changes_between_members_as_percent_of_their_mean_size": 4.3}, "CCSD(T) against ωB97M-V": {"on_each_member's_sign": {"agree": 3, "disagree": 0}, "on_each_pair's_order": {"agree": 3, "disagree": 0}, "mean_difference": -0.00667, "mean_absolute_difference_as_percent_of_the_mean_size": 2.6, "mean_absolute_difference_in_changes_between_members_as_percent_of_their_mean_size": 6.3}}}]}